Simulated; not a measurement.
{"formula": "CdP2", "space_group": "I4_122", "property": "point defect", "of": {"defect": "S on P's site"}, "method": {"name": "HSE06 supercell at one k-point, with the atoms held where r²SCAN left them after a search in PBEsol, and corrected for its size", "program": "VASP 6.6.1, with our DFT code for the band gap and the permittivities, and pydefect 0.10.1 for the correction"}, "notes": ["Charges from +1 to −1 were calculated, in a supercell of 48 atoms whose images lie 11.0 Å apart. There, at one mean-value k-point, away from Γ, VASP relaxed eleven defect structures with PBEsol, and then, with r²SCAN, the best at each charge that the defect held. A relaxation stops, often at its first step in the second functional, once it is predicted to gain under 4 meV more in the first or 8 meV in the second, and that gain is counted. One that runs out of steps may have up to 50 meV left. The size correction (after Kumagai and Oba) uses a static permittivity of 12.7 to 14.9 by axis.", "Only the nearest neighbours are listed, so longer bonds may be left out.", "A shallow level's depth isn't the hybrid's own, since the model takes its mass and permittivity from the study in r²SCAN."], "values": {"host_band_gap_eV": 1.37, "stable_charges": [1, 0], "transition_levels": [{"charges": "+1/0", "above_valence_band_eV": 1.35, "below_conduction_band_eV": 0.02, "kind": "shallow donor"}]}, "structure": {"cell": {"a": 7.75, "c": 4.481}, "sites": [["Cd", "4a", 0, 0, 0], ["P", "8f", 0.4234, 0.25, 0.125]], "relaxed_in": "r²SCAN", "starting_structure": "a calculated one from the Alexandria database"}, "ground_state": {"method": "r²SCAN", "program": "our DFT code", "energy_above_hull_meV_per_atom": 20, "magnetic_order": "none"}, "notes_on_the_results": {"notes": ["VASP then ran HSE06 on four of the defect's structures and on the perfect cell, with the atoms held. Those are the states that were stable in r²SCAN or might become so, and the hybrid hasn't tested any other charge. The valence-band top is the perfect cell's highest level, moved by r²SCAN's step from its k-point to the true top, and the gap of 1.4 eV is HSE06's by our DFT code.", "As the Fermi level rises through the gap, the defect's charge goes from +1 to 0. (+1/0) is shallow: no deeper state of its electron was found, and a hydrogen-like model with a calculated band mass of 0.31 free-electron masses binds it by roughly 0.024 eV. No negative state was found to be stable in the gap (though the crossing (+1/−1) lies only 0.25 eV inside the conduction band).", "Counting from the valence-band top, the study from r²SCAN's energies, in the same gap, has (+1/0) shallow, about 0.024 eV from the conduction-band bottom by a hydrogen-like model.", "At a charge of +1, it has 2 P at 2.17 Å, where P had 2 P at 2.21 Å and 2 Cd at 2.63 Å (of which 2 Cd are now 2.87 Å away).", "The remaining notes are on the crystal's structure and ground state.", "The crystal lies 20 meV per atom above another structure of this formula, one from the Materials Project in space group P4_12_12.", "At its size, the gap in r²SCAN is typically 20 to 40% too narrow, by our tests, and can be under half the real one."], "on_the_method": {"known_error": "Twenty donors' levels were 0.13 eV from measured ones on average, but the eight deeper than 0.1 eV were 0.3 off and the worst 1.2."}}, "run_times": {"this_property": ["Our DFT code, r²SCAN single point (6 atoms, 81 k-points): 5 s on 4 vCPUs (AMD EPYC).", "Our DFT code, HSE06 single point with band energies (6 atoms, 6×6×6 k-mesh, bands at 1 k-point): 45 s on 16 vCPUs (AMD EPYC).", "Our DFT code, r²SCAN single point with band energies (6 atoms, 192 k-points, bands at 4 k-points): 8 s on 4 vCPUs (AMD EPYC).", "Our DFT code, r²SCAN DFPT Γ-point phonons, permittivity and Born charges with their ground state (6 atoms, 108 k-points, 9×9×9 k-mesh for the density and further k-points of its own for the field's response): 92 s on 4 vCPUs (AMD EPYC).", "pydefect, finite-size charge corrections, 12 runs: 2 to 3 s each on 4 vCPUs (AMD EPYC), summing to 32 s.", "Its runs, timed or not, include those on the perfect crystal, and the semilocal search for the defect's structures."]}}